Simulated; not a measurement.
{"formula": "K3Li2RhF9", "space_group": "P-3m1", "property": "refractive index and optical absorption", "method": {"name": "r²SCAN by independent particles, moved to HSE06's gap, without excitons, local fields, phonons or spin–orbit coupling", "program": "dft", "known_error": "We have no test on magnets, and in our tests on 54 other crystals with direct gaps over 1.2 eV, it missed the refractive index measured below the gap by 3% on average."}, "notes": ["The onsets share the error of HSE06's gap. In our one test on a magnet of a 4d or 5d metal HSE06's gap was about 2 eV wider than the measured one, and in 44 magnetic insulators of 3d metals it missed by 0.7 eV on average.", "The remaining notes are on the crystal's structure and ground state.", "r²SCAN can choose the wrong magnetic order, or give one to a crystal that really has none."], "caution": "Some of these results are doubtful; see the notes after them.", "values": {"refractive_index_at_long_wavelengths": 1.57, "electronic_permittivity": 2.47, "refractive_index_at_589_nm": 1.7, "refractive_index_at_589_nm_by_polarisation": {"across c": 1.74, "along c": 1.61}, "birefringence_at_long_wavelengths": 0.013, "birefringence_at_589_nm": 0.15, "abbe_number": null, "onset_of_direct_absorption_at_1_per_μm_eV": 2.22, "onset_above_band_gap_eV": 0.0, "onset_of_direct_absorption_at_10_per_μm_eV": 2.28, "direct_absorption_at_589_nm_per_μm": 0, "efficiency_of_an_ideal_solar_cell_0.5_μm_thick_by_direct_absorption_percent": 9.6}, "structure": {"cell": {"a": 5.696, "c": 7.161}, "sites": [["K", "1a", 0, 0, 0], ["K", "2d", "1/3", "2/3", 0.2975], ["Li", "2d", "1/3", "2/3", 0.8875], ["Rh", "1b", 0, 0, 0.5], ["F", "3e", 0.5, 0, 0], ["F", "6i", 0.1594, 0.8406, 0.6533]], "relaxed_in": "r²SCAN", "starting_structure": "a calculated one from the Alexandria database"}, "ground_state": {"method": "r²SCAN", "program": "dft", "energy_above_hull_meV_per_atom": 21, "magnetic_order": "ferromagnetic", "kind_of_order_is_decided_in_this_method": false}, "notes_on_the_results": {"notes": ["Every transition is moved up by 1.74 eV, which makes the least direct gap 2.22 eV, as in HSE06. That is also its band gap.", "The transition across r²SCAN's least direct gap, at L, is forbidden or nearly so: its Kane energy 2|p|²/m is under 0.01 eV. No transition at that point up to 3.0 eV higher has a mean Kane energy of 1 eV. But absorption is strong just above that gap, so the transition across the least direct gap doesn't describe the edge.", "The polarisations' onsets lie close together: their spread, from where one reaches 1 per μm to where all do, is 0.08 eV.", "Up to 9 eV, the mean ε₂, smoothed by 0.1 eV, has peaks of 0.81 at 2.3 eV, 0.49 at 3.3 eV, 1.7 at 5.2 eV and 2.7 at 7.9 eV.", "The mean index doesn't rise from 656 nm to 486, where it is 1.63 and 1.53, so it has no Abbe number.", "Sunlight (AM1.5G) offers 10.2 mA/cm² above the band gap of 2.22 eV, of which a film 500 nm thick on a mirror, with no reflection at its front, absorbs 5.5. With only the radiative loss of a perfect absorber with that gap, a film's efficiency would be 9.6%. That is as uncertain as the absorption near the edge.", "The shift exceeds the gap that it corrects, so the strength of the absorption near the edge is uncertain. Where that absorption is strong, the index is uncertain too, even at long wavelengths. In a magnet one shift for all transitions is crude, and those within an ion's own shell, which colour many such crystals, are missing. Its magnetic order, with its orbitals, has less symmetry than the given structure, and so adds to any difference between polarisations. Domains, or warmth, would average that part out.", "The order of its spins splits polarisations that the given structure makes alike, so the spread of the onsets is unsure, and the birefringence may owe something to that order.", "The remaining notes are on the crystal's structure and ground state.", "The magnetic order is undecided, since the lowest states are too close to rank with confidence.", "A distortion to a lower symmetry strains the crystal by up to 0.4% and shifts atoms by up to 0.01 Å, which is averaged out in the structure that is given.", "Without a U, the gap in r²SCAN of a compound with moments on an open d shell can be several times too narrow.", "The ground state leaves out spin–orbit coupling, which is strong on Rh, and can change or remove the moments, and with them the order and any gap."]}, "run_times": {"this_property": ["HSE06 single point with band energies (15 atoms, 36 k-points, bands at 5 k-points, spin-polarised): 67 s on 16 vCPUs (Intel Xeon).", "r²SCAN single point with independent-particle optics (15 atoms, 192 k-points, 107 bands, k·p interpolation between the k-points, spin-polarised): 55 s on 16 vCPUs (Intel Xeon).", "r²SCAN single point with independent-particle optics (15 atoms, 192 k-points, 1 k-point for the optics, 23 empty bands, spin-polarised): 46 s on 16 vCPUs (Intel Xeon).", "Together these used 45 vCPU-minutes."]}}